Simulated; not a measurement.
{"formula": "Mn2Co2RhIrAl2", "space_group": "P-4m2", "property": "plasma frequency and Fermi velocity", "method": {"name": "r²SCAN", "program": "The DFT code and BoltzTraP2 26.3.1", "known_error": "In our tests on 28 metals, its plasma frequencies missed the measured ones by 13% in the median and were mostly too high, most of all in the magnets Fe and FeSn, at 1.7 and 2.6 times the measured."}, "notes": ["BoltzTraP2 interpolated the bands from 468 irreducible k-points. The sums over the Fermi surface are at 300 K, without spin–orbit coupling. The plasma frequency is Drude's, unscreened. All electrons are taken to have one mean free path λ, which isn't calculated. Correlations that make electrons heavier are left out.", "These are the figures of the magnetic order that is given, and can change much with that order.", "The remaining notes are on the crystal's structure and ground state.", "r²SCAN puts the magnetic metals Cr, Fe and Co too low in energy beside many of their compounds, so one that has been made can seem unstable, most of all where that element is among its competing phases.", "r²SCAN can give a metal moments that are too large, or that the real one lacks, and can choose the wrong order."], "values": {"plasma_frequency_eV": 2.3, "rms_fermi_velocity_1e5_m_per_s": 2.22, "resistivity_times_mean_free_path_1e-16_ohm_m2": 24.9, "lowest_plasma_frequency_eV": 2.3, "highest_plasma_frequency_eV": 2.32, "resistivity_times_mean_free_path_along_best_axis_1e-16_ohm_m2": 24.8, "resistivity_times_mean_free_path_along_worst_axis_1e-16_ohm_m2": 25.0, "spin_polarisation_of_current_percent": 21}, "structure": {"cell": {"a": 4.152, "c": 5.868}, "sites": [["Mn", "2g", 0, 0.5, 0.2502], ["Co", "1a", 0, 0, 0], ["Co", "1c", 0.5, 0.5, 0.5], ["Rh", "1b", 0.5, 0.5, 0], ["Ir", "1d", 0, 0, 0.5], ["Al", "2g", 0, 0.5, 0.7524]], "relaxed_in": "r²SCAN", "starting_structure": "a calculated one from the Open Quantum Materials Database"}, "ground_state": {"method": "r²SCAN", "program": "dft", "energy_above_hull_meV_per_atom": 74, "magnetic_order": "ferromagnetic"}, "notes_on_the_results": {"notes": ["The plasma frequency is 2.30 eV in the ab plane and 2.32 along c, with a root mean square of 2.30.", "The resistivity times λ is 25.0 × 10⁻¹⁶ Ω m² in the ab plane and 24.8 along c, with a harmonic mean of 24.9.", "The mean plasma frequency is 1.79 eV for the majority spin and 1.45 eV for the minority spin, which add in squares. In these sums the two spins have 0.40 and 0.12 states per eV and atom, with root-mean-square velocities of 1.96 and 2.93 × 10⁵ m/s. With one relaxation time, the current's spin polarisation is 21%, in favour of the majority spin."]}, "run_times": {"this_property": ["r²SCAN single point with band energies, 5 runs (8 atoms, 864 k-points, spin-polarised): from 19 s (bands at 84 k-points) to 49 s (bands at 320 k-points) on 16 vCPUs (Intel Xeon), summing to 3.0 min.", "BoltzTraP2, band interpolation and Boltzmann transport, 3 runs (8 atoms, 14 bands): from 9 s (84 irreducible k-points) to 11 s (189 irreducible k-points) on 4 vCPUs (Intel Xeon), summing to 30 s.", "Together these used 51 vCPU-minutes."]}}